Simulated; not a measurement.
{"material": "RhBi on 3C-SiC(001)", "family": "contacts to silicon carbide", "design": {"semiconductor": "3C-SiC", "face": "(001)", "contact": "RhBi"}, "name": "RhBi on 3C-SiC(001)", "semiconductor": "3C-SiC", "semiconductor_face": "(001)", "contact": "RhBi", "contact_structure": "relaxed from COD 9008914", "contact_space_group": "P6_3/mmc", "spin": "none, so any magnetic order is left out", "terminating_element": null, "segregated_element": null, "method": "Periodic cells of alternating semiconductor and contact, each with two interfaces and its own orientation of the contact, which takes the strain. The learned potential PET-MAD chose each cell's endings and arrangement. Our DFT code then relaxed all but the semiconductor's middle in r²SCAN (PAW, 480 eV). A barrier joins r²SCAN's Fermi level to the bulk's HSE06 band edges through the electrostatic potential in that middle, with spin–orbit coupling in the valence edge. It and the interface energy are means of the cell's two interfaces. The interface energy is against the bulk semiconductor and the strained contact, whose strain energy is the learned potential's, at the chemical potentials given, which are in the middle of any range that is left free, and against the pure element for any added atoms. That with no reservoir has each cell at the potentials that favour it least, of those that the two crystals allow. A relaxation has settled once its forces are under 0.12 eV/Å and the next step promises under 0.03 eV, or once they are under 0.35 eV/Å and two steps have gained under 0.03 eV.", "check_against_measurements": {"summary": "This method failed its comparison with measurements on such contacts. Against 8 published barriers of cleanly laid or reacted contacts on bare 6H-SiC, it was 0.39 eV off (root mean square), and 0.18 eV too high on average. Seven more, on oxygen-covered 3C-SiC, were 0.71 eV too low. Over all 15, the difference between two contacts was 0.51 eV off, which is worse than the 0.41 eV of predicting none, and had the right sign in only 12 of 23 pairs that differ by 0.2 eV or more. Most compounds, and interface energies, are unchecked. The calculated gaps are 0.11 to 0.14 eV under the measured ones in Hara's thesis (Kyoto University). So these values are this method's, and aren't known to be a real contact's.", "properties": {}}, "notes": ["with one cell, the barrier is that of the arrangement found, and another search could give a different one", "every interface is clean and at 0 K; the search lets the outer 3 to 4 Å of each crystal mix, which for a reactive metal can take up most or all of the contact, as that may be only 11 Å thick", "the search is short and can miss the lowest arrangement, and the barriers have no image lowering or band bending", "the k-mesh is shifted to leave out the zone's centre, so states at a band's very edge aren't sampled; a negative barrier means that the Fermi level lies in the band, and its size is rough", "VASP supplied the band edges' small steps from the k-mesh to the true extrema, and the spin–orbit shift"], "electron_barrier_eV": 0.39, "hole_barrier_eV": 1.83, "hse06_band_gap_eV": 2.22, "interface_energy_J_per_m2": 1.41, "interface_energy_with_no_reservoir_J_per_m2": 1.76, "values_are": "means over the cells", "cells_without_a_result": 0, "barrier_standard_error_eV": 0.27, "barrier_standard_error_is": "from the 0.27 eV by which such a contact's cells usually scatter", "chemical_potentials_against_the_elements_eV": {"Si": -0.36, "C": -0.36, "Rh": -0.19, "Bi": -0.19}, "cells": [{"contact_face": "(10-11)", "contact_strains_percent": [5.4, -2.9], "area_angstrom2": 56.9, "formula": "C54Bi20Rh18Si60", "electron_barrier_eV": 0.39, "hole_barrier_eV": 1.83, "interface_energy_J_per_m2": 1.41, "k_mesh": [4, 4, 1], "largest_force_eV_per_angstrom": 0.075, "relaxation_settled": true, "thickest_mixed_layer_angstrom": 0.0, "contact_atoms": 38, "contact_atoms_over_3.6_angstrom_from_the_semiconductors": 26, "structure_from_the_learned_potential": {"lattice_angstrom": [[3.079, 6.157, 0.0], [-6.157, 6.157, 0.0], [-1.97, 4.173, 36.328]], "species": ["Rh", "Rh", "Bi", "Bi", "Rh", "Rh", "Bi", "Bi", "Bi", "Bi", "Rh", "Rh", "Si", "Si", "Si", "Si", "Si", "Si", "C", "C", "C", "C", "C", "C", "Si", "Si", "Si", "Si", "Si", "Si", "C", "C", "C", "C", "C", "C", "Si", "Si", "Si", "Si", "Si", "Si", "C", "C", "C", "C", "C", "C", "Si", "Si", "Si", "Si", "Si", "Si", "C", "C", "C", "C", "C", "C", "Si", "Si", "Si", "Si", "Si", "Si", "C", "C", "C", "C", "C", "C", "Si", "Si", "Si", "Si", "Si", "Si", "C", "C", "C", "C", "C", "C", "Si", "Si", "Si", "Si", "Si", "Si", "C", "C", "C", "C", "C", "C", "Si", "Si", "Si", "Si", "Si", "Si", "C", "C", "C", "C", "C", "C", "Si", "Si", "Si", "Si", "Si", "Si", "C", "C", "C", "C", "C", "C", "Si", "Si", "Si", "Si", "Si", "Si", "Rh", "Rh", "Bi", "Bi", "Bi", "Bi", "Rh", "Rh", "Bi", "Bi", "Rh", "Rh", "Bi", "Bi", "Rh", "Rh", "Bi", "Bi", "Rh", "Rh", "Bi", "Bi", "Rh", "Rh", "Bi", "Bi"], "cartesian_positions_angstrom": [[-0.325, 1.304, -15.818], [-3.403, 4.382, -15.818], [-0.031, 7.729, -15.399], [-3.109, 10.808, -15.399], [1.21, 3.029, -14.118], [-1.869, 6.108, -14.118], [-0.313, 1.025, -13.056], [-3.391, 4.104, -13.056], [-0.02, 4.906, -12.413], [-3.099, 7.985, -12.413], [-2.938, 10.727, -12.193], [0.14, 7.648, -12.193], [-4.527, 4.63, -10.351], [-1.449, 1.551, -10.351], [1.815, 4.62, -10.347], [-1.264, 7.699, -10.347], [-4.971, 7.692, -10.321], [-1.893, 4.613, -10.321], [1.529, 3.093, -9.285], [-1.55, 6.171, -9.285], [1.556, 6.139, -9.264], [-1.522, 9.219, -9.265], [-1.552, 3.095, -9.253], [-4.631, 6.175, -9.253], [-3.072, 9.219, -8.188], [0.006, 6.141, -8.187], [-0.008, 3.109, -8.178], [-3.087, 6.188, -8.178], [-3.08, 12.311, -8.148], [-0.001, 9.233, -8.148], [-0.002, 1.555, -7.089], [-3.08, 4.633, -7.089], [-3.079, 10.762, -7.087], [-0.0, 7.683, -7.087], [-0.001, 4.626, -7.08], [-3.079, 7.705, -7.08], [-1.54, 1.54, -5.99], [-1.54, 10.776, -5.99], [-1.542, 4.624, -5.989], [-4.621, 7.703, -5.99], [1.541, 4.617, -5.988], [-1.537, 7.695, -5.987], [-1.541, 3.081, -4.905], [-1.54, 6.159, -4.9], [-1.537, 9.237, -4.903], [-4.62, 6.161, -4.905], [1.538, 3.08, -4.9], [1.541, 6.158, -4.903], [3.079, 6.157, -3.81], [0.0, 3.079, -3.81], [0.0, 6.157, -3.81], [0.0, 9.236, -3.81], [-3.079, 6.157, -3.81], [-3.079, 9.236, -3.81], [0.0, 1.539, -2.721], [0.0, 4.618, -2.721], [0.0, 7.696, -2.721], [-3.079, 4.618, -2.721], [-3.079, 7.696, -2.721], [-3.079, 10.775, -2.721], [-1.539, 10.775, -1.633], [-4.618, 7.696, -1.633], [1.539, 4.618, -1.633], [1.539, 7.696, -1.633], [-1.539, 4.618, -1.633], [-1.539, 7.696, -1.633], [-4.618, 6.157, -0.544], [1.539, 3.079, -0.544], [1.539, 6.157, -0.544], [-1.539, 3.079, -0.544], [-1.539, 6.157, -0.544], [-1.539, 9.236, -0.544], [0.0, 9.236, 0.544], [-3.079, 6.157, 0.544], [-3.079, 9.236, 0.544], [3.079, 6.157, 0.544], [0.0, 3.079, 0.544], [0.0, 6.157, 0.544], [-3.079, 4.618, 1.633], [-3.079, 7.696, 1.633], [-3.079, 10.775, 1.633], [0.0, 1.539, 1.633], [0.0, 4.618, 1.633], [0.0, 7.696, 1.633], [1.539, 7.696, 2.721], [-1.539, 4.618, 2.721], [-1.539, 7.696, 2.721], [-1.539, 10.775, 2.721], [-4.618, 7.696, 2.721], [1.539, 4.618, 2.721], [-1.539, 3.079, 3.81], [-1.539, 6.157, 3.81], [-1.539, 9.236, 3.81], [-4.618, 6.157, 3.81], [1.539, 3.079, 3.81], [1.539, 6.157, 3.81], [3.08, 6.155, 4.898], [0.003, 3.075, 4.896], [-0.003, 6.158, 4.897], [0.002, 9.233, 4.898], [-3.076, 6.153, 4.896], [-3.082, 9.236, 4.897], [-3.082, 7.694, 5.987], [-0.004, 4.616, 5.988], [-3.062, 4.614, 5.994], [0.017, 1.536, 5.994], [-3.09, 10.774, 5.997], [-0.012, 7.695, 5.998], [-1.532, 1.536, 7.055], [-4.61, 4.614, 7.055], [1.512, 4.623, 7.086], [-1.567, 7.701, 7.086], [-1.518, 4.607, 7.094], [-4.596, 7.685, 7.094], [1.525, 6.166, 8.16], [-1.553, 9.244, 8.16], [-1.516, 3.056, 8.172], [-4.595, 6.134, 8.172], [1.53, 3.084, 8.191], [-1.549, 6.162, 8.191], [-3.071, 9.587, 9.227], [0.008, 6.508, 9.228], [0.004, 2.795, 9.252], [-3.075, 5.874, 9.252], [-0.007, 9.142, 9.257], [-3.086, 12.22, 9.257], [0.064, 1.395, 11.103], [-3.014, 4.473, 11.103], [-0.27, 4.625, 11.311], [-3.349, 7.703, 11.311], [-2.551, 11.078, 11.951], [0.528, 8.0, 11.952], [-1.472, 6.476, 13.021], [1.607, 3.397, 13.021], [-0.021, 1.56, 14.296], [-3.099, 4.638, 14.296], [-2.832, 11.085, 14.718], [0.246, 8.007, 14.718], [-2.559, 8.338, 14.794], [0.519, 5.26, 14.794], [-1.16, 3.535, 16.099], [-4.238, 6.613, 16.099], [-2.857, 11.069, 17.486], [0.221, 7.991, 17.486], [0.518, 5.196, 17.614], [-2.56, 8.275, 17.614], [0.805, 2.413, 17.742], [-2.273, 5.492, 17.742], [-0.9, 9.957, 19.129], [2.178, 6.879, 19.129], [0.453, 5.206, 20.438], [-2.626, 8.284, 20.438]]}, "structure_relaxed_in_r2scan": {"lattice_angstrom": [[3.079, 6.157, 0.0], [-6.157, 6.157, 0.0], [-1.931, 4.129, 36.275]], "species": ["Rh", "Rh", "Bi", "Bi", "Rh", "Rh", "Bi", "Bi", "Bi", "Bi", "Rh", "Rh", "Si", "Si", "Si", "Si", "Si", "Si", "C", "C", "C", "C", "C", "C", "Si", "Si", "Si", "Si", "Si", "Si", "C", "C", "C", "C", "C", "C", "Si", "Si", "Si", "Si", "Si", "Si", "C", "C", "C", "C", "C", "C", "Si", "Si", "Si", "Si", "Si", "Si", "C", "C", "C", "C", "C", "C", "Si", "Si", "Si", "Si", "Si", "Si", "C", "C", "C", "C", "C", "C", "Si", "Si", "Si", "Si", "Si", "Si", "C", "C", "C", "C", "C", "C", "Si", "Si", "Si", "Si", "Si", "Si", "C", "C", "C", "C", "C", "C", "Si", "Si", "Si", "Si", "Si", "Si", "C", "C", "C", "C", "C", "C", "Si", "Si", "Si", "Si", "Si", "Si", "C", "C", "C", "C", "C", "C", "Si", "Si", "Si", "Si", "Si", "Si", "Rh", "Rh", "Bi", "Bi", "Bi", "Bi", "Rh", "Rh", "Bi", "Bi", "Rh", "Rh", "Bi", "Bi", "Rh", "Rh", "Bi", "Bi", "Rh", "Rh", "Bi", "Bi", "Rh", "Rh", "Bi", "Bi"], "cartesian_positions_angstrom": [[-0.35, 1.369, -15.788], [-3.428, 4.448, -15.788], [-0.059, 7.726, -15.401], [-3.137, 10.805, -15.401], [1.179, 3.038, -14.062], [-1.899, 6.116, -14.062], [-0.321, 1.019, -13.037], [-3.4, 4.098, -13.037], [-0.027, 4.902, -12.377], [-3.106, 7.98, -12.377], [-2.908, 10.726, -12.193], [0.17, 7.648, -12.193], [-4.529, 4.633, -10.334], [-1.45, 1.554, -10.334], [1.799, 4.617, -10.352], [-1.28, 7.695, -10.352], [-4.961, 7.678, -10.313], [-1.882, 4.599, -10.313], [1.533, 3.085, -9.285], [-1.546, 6.163, -9.284], [1.565, 6.136, -9.258], [-1.514, 9.214, -9.259], [-1.551, 3.09, -9.236], [-4.629, 6.168, -9.236], [-3.07, 9.212, -8.193], [0.008, 6.133, -8.193], [-0.002, 3.11, -8.178], [-3.081, 6.188, -8.178], [-3.077, 12.305, -8.144], [0.001, 9.226, -8.144], [0.001, 1.552, -7.084], [-3.077, 4.631, -7.083], [-3.077, 10.756, -7.08], [0.002, 7.677, -7.08], [0.001, 4.624, -7.072], [-3.078, 7.702, -7.072], [-1.537, 1.538, -5.992], [-1.537, 10.773, -5.992], [-1.542, 4.622, -5.989], [-4.621, 7.7, -5.989], [1.542, 4.615, -5.989], [-1.536, 7.694, -5.989], [-1.541, 3.079, -4.9], [-1.54, 6.158, -4.896], [-1.536, 9.235, -4.899], [-4.62, 6.157, -4.9], [1.538, 3.079, -4.896], [1.543, 6.156, -4.899], [3.079, 6.157, -3.81], [0.0, 3.079, -3.81], [0.0, 6.157, -3.81], [0.0, 9.236, -3.81], [-3.079, 6.157, -3.81], [-3.079, 9.236, -3.81], [0.0, 1.539, -2.721], [0.0, 4.618, -2.721], [0.0, 7.696, -2.721], [-3.079, 4.618, -2.721], [-3.079, 7.696, -2.721], [-3.079, 10.775, -2.721], [-1.539, 10.775, -1.633], [-4.618, 7.696, -1.633], [1.539, 4.618, -1.633], [1.539, 7.696, -1.633], [-1.539, 4.618, -1.633], [-1.539, 7.696, -1.633], [-4.618, 6.157, -0.544], [1.539, 3.079, -0.544], [1.539, 6.157, -0.544], [-1.539, 3.079, -0.544], [-1.539, 6.157, -0.544], [-1.539, 9.236, -0.544], [0.0, 9.236, 0.544], [-3.079, 6.157, 0.544], [-3.079, 9.236, 0.544], [3.079, 6.157, 0.544], [0.0, 3.079, 0.544], [0.0, 6.157, 0.544], [-3.079, 4.618, 1.633], [-3.079, 7.696, 1.633], [-3.079, 10.775, 1.633], [0.0, 1.539, 1.633], [0.0, 4.618, 1.633], [0.0, 7.696, 1.633], [1.539, 7.696, 2.721], [-1.539, 4.618, 2.721], [-1.539, 7.696, 2.721], [-1.539, 10.775, 2.721], [-4.618, 7.696, 2.721], [1.539, 4.618, 2.721], [-1.539, 3.079, 3.81], [-1.539, 6.157, 3.81], [-1.539, 9.236, 3.81], [-4.618, 6.157, 3.81], [1.539, 3.079, 3.81], [1.539, 6.157, 3.81], [3.08, 6.156, 4.901], [0.003, 3.076, 4.898], [-0.004, 6.16, 4.899], [0.001, 9.234, 4.901], [-3.076, 6.155, 4.898], [-3.082, 9.238, 4.899], [-3.084, 7.696, 5.983], [-0.005, 4.617, 5.983], [-3.06, 4.617, 5.99], [0.018, 1.539, 5.99], [-3.091, 10.775, 5.993], [-0.013, 7.696, 5.993], [-1.531, 1.539, 7.052], [-4.61, 4.618, 7.052], [1.508, 4.623, 7.087], [-1.57, 7.701, 7.087], [-1.516, 4.611, 7.1], [-4.594, 7.69, 7.1], [1.528, 6.171, 8.145], [-1.551, 9.25, 8.145], [-1.52, 3.055, 8.167], [-4.598, 6.134, 8.167], [1.535, 3.086, 8.196], [-1.544, 6.165, 8.196], [-3.059, 9.585, 9.223], [0.02, 6.506, 9.223], [-0.002, 2.809, 9.251], [-3.081, 5.887, 9.251], [-0.016, 9.157, 9.248], [-3.094, 12.235, 9.248], [0.046, 1.393, 11.115], [-3.033, 4.472, 11.115], [-0.3, 4.63, 11.304], [-3.379, 7.708, 11.304], [-2.567, 11.105, 11.982], [0.511, 8.026, 11.982], [-1.52, 6.528, 12.955], [1.558, 3.449, 12.955], [-0.016, 1.573, 14.332], [-3.094, 4.652, 14.332], [-2.871, 11.05, 14.725], [0.208, 7.972, 14.725], [-2.549, 8.339, 14.802], [0.53, 5.26, 14.802], [-1.165, 3.526, 16.065], [-4.244, 6.605, 16.065], [-2.816, 11.059, 17.502], [0.262, 7.98, 17.502], [0.537, 5.185, 17.598], [-2.542, 8.263, 17.598], [0.81, 2.403, 17.718], [-2.269, 5.481, 17.718], [-0.858, 9.924, 19.139], [2.22, 6.846, 19.139], [0.463, 5.185, 20.414], [-2.616, 8.263, 20.414]]}}], "notes_on_the_results": {"notes": ["the search could add or remove atoms at the chemical potentials given, as if from a reservoir, and the interface energy includes what that gained; had the two crystals been their only source, with pure elements left over, the same cells would give 1.76 J/m², or less if those elements reacted in turn"]}, "run_times": ["structure search with the learned potential PET-MAD (152 atoms): 659 s on 16 vCPUs (Intel Xeon).", "r²SCAN relaxation in our DFT code (152 atoms): 108 s on 16 vCPUs (Intel Xeon).", "r²SCAN single point in our DFT code (152 atoms): 784 s on 16 vCPUs (Intel Xeon)."]}